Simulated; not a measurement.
{"material": "amorphous Al₈₄Nb₁₆ oxide", "nominal_atomic_percent": {"Al": 31.58, "Nb": 6.02, "O": 62.41}, "how_its_cells_were_made": "The learned potential PET-MAD-S 1.6 cooled 6 melts of about 101 atoms (starting temperature 3200 to 3600 K) at 70 to 78 K/ps, with its pressure corrected to DFT's, to 45% of their starting temperature, and then to 300 K in a few ps. VASP, in r²SCAN+rVV10 without spin, then relaxed each glass's atoms and volume at 0 K. Springs kept the hot anions from pairing. So fast a quench leaves more disorder than a real glass has, and the composition may really crystallise or unmix.", "cell": "Number 3 of 6. One cell's values scatter about the glass's.", "atoms_in_the_cell": {"Al": 32, "Nb": 6, "O": 63}, "structure": {"method": "A learned potential's quench, last relaxed in r²SCAN+rVV10 by our DFT code.", "cubic_cell_side_angstrom": 10.318, "positions_angstrom": {"Al": [[4.83, 5.24, 9.35], [2.83, 6.1, 1.1], [6.54, 8.31, 7.94], [2.35, 3.58, 9.28], [8.15, 1.14, 3.67], [2.54, 1.65, 3.56], [3.42, 9.62, 4.41], [5.19, 1.57, 2.53], [5.09, 3.23, 7.64], [6.34, 3.69, 1.15], [5.49, 10.3, 10.05], [2.81, 1.02, 0.43], [7.78, 6.29, 5.96], [0.22, 9.88, 4.21], [6.0, 4.71, 3.79], [10.32, 7.15, 10.25], [5.07, 5.68, 6.32], [0.35, 2.7, 4.79], [7.83, 1.5, 0.75], [2.93, 8.46, 10.08], [0.17, 10.28, 10.13], [5.44, 7.28, 0.69], [7.9, 8.46, 0.39], [2.48, 3.33, 6.34], [3.97, 0.09, 7.81], [3.86, 7.02, 3.58], [8.88, 3.96, 2.76], [8.15, 6.66, 2.61], [9.17, 4.17, 9.95], [5.56, 1.04, 5.53], [0.36, 2.0, 7.89], [1.2, 3.41, 1.41]], "Nb": [[0.26, 5.5, 7.42], [9.75, 8.88, 7.5], [0.83, 6.69, 3.98], [2.42, 7.98, 6.73], [8.07, 3.14, 6.22], [6.69, 8.93, 3.92]], "O": [[7.36, 4.99, 2.56], [9.66, 2.1, 6.45], [7.61, 7.15, 4.29], [4.33, 1.06, 4.2], [1.82, 5.03, 8.3], [2.07, 2.46, 7.84], [1.13, 6.56, 5.88], [7.07, 1.87, 5.01], [6.82, 7.85, 1.91], [10.06, 3.42, 8.68], [4.28, 6.68, 1.94], [6.35, 7.09, 6.66], [9.5, 0.98, 0.72], [7.72, 3.28, 0.02], [6.87, 2.77, 7.53], [0.92, 4.15, 5.98], [4.72, 8.66, 3.62], [3.46, 1.49, 1.98], [7.99, 9.3, 7.54], [2.86, 9.0, 8.38], [4.54, 8.96, 0.51], [4.83, 5.88, 4.47], [3.42, 9.67, 6.19], [6.5, 0.36, 2.96], [9.93, 1.2, 4.07], [9.11, 3.54, 4.44], [6.73, 7.63, 9.62], [5.68, 5.01, 7.87], [0.87, 7.51, 8.08], [5.49, 9.63, 8.33], [6.18, 9.71, 5.51], [1.63, 2.28, 0.08], [1.35, 2.94, 3.06], [4.12, 3.61, 9.14], [1.66, 7.31, 0.48], [7.23, 10.13, 0.2], [4.09, 4.02, 6.28], [8.75, 4.89, 6.8], [5.43, 3.37, 2.8], [2.22, 6.02, 2.92], [1.82, 9.88, 0.34], [4.7, 1.55, 6.98], [0.46, 9.35, 5.97], [1.95, 10.28, 3.69], [9.91, 4.1, 1.27], [0.2, 0.34, 8.4], [3.71, 6.77, 6.88], [9.65, 5.79, 9.32], [2.65, 7.9, 4.63], [0.27, 8.28, 3.39], [2.3, 4.53, 0.6], [5.8, 5.22, 0.46], [9.14, 7.19, 6.73], [9.66, 5.73, 3.33], [9.05, 7.22, 1.19], [9.58, 8.73, 9.72], [3.98, 0.86, 9.49], [8.04, 2.37, 2.39], [8.49, 9.65, 3.91], [5.91, 1.81, 0.85], [3.92, 6.68, 9.85], [6.79, 4.72, 5.38], [2.04, 2.09, 5.21]]}}, "density": {"method": "The volume that VASP's r²SCAN+rVV10 gave after the learned potential's quench.", "known_error": "It was 4% from the measured density (root mean square) in 45 oxide glasses and dense films.", "g_per_cm3": 3.67}, "thermal_conductivity": {"method": "Calculated by the harmonic theory of Allen and Feldman, in r²SCAN+rVV10 without spin, by our plane-wave PAW DFT code. That relaxed the cell's atoms again at its volume, to 0.003 eV/Å, and found its force constants by perturbation theory, at 500 eV and Γ. They were interpolated to 4×4×4 wavevectors, with the long-ranged forces of the Born charges. A mode's diffusivity sums its couplings to the others by the heat flux, and we gave that sum's delta function a Gaussian's standard deviation of 1.5 meV, which is four spacings of the lower half of the modes. The modes have Bose–Einstein statistics, and the structure is frozen at every temperature. Anharmonicity, the long free paths of sound waves, any electrons' heat and a film's interfaces are left out.", "known_error": "It usually reads low, and it failed its check on films. For about 55 bulk oxide glasses at room temperature, it gave a median 0.8 of the measured value, and 0.65 to 1.1 for eight in ten. About a quarter of those were measured as diffusivities, which we multiplied by our own heat capacities. For 19 oxide and nitride films the median was 0.8 too, but that range was 0.5 to 1.6, and it predicted the changes between one laboratory's films no better than assuming none. In–Zn and In–Ga–Zn oxides read 0.45 to 0.75, and no oxide of Hf or Zr could be checked. Other temperatures are nearly unchecked, and the cold values can be much lower still, as Si₃N₄'s was at 100 K.", "cautions": ["Some of these results are doubtful; see the notes after them."], "at_300_k_w_per_m_k": 1.32, "along_x_y_and_z_at_300_k_w_per_m_k": [1.37, 1.35, 1.25], "by_temperature_w_per_m_k": {"100 K": 0.499, "150 K": 0.793, "200 K": 1.02, "250 K": 1.2, "300 K": 1.32, "400 K": 1.49, "500 K": 1.58, "600 K": 1.64}, "notes_on_the_results": {"cautions": ["In this cell, halving or doubling the Gaussian changes the value at 100 K by 13%."]}}, "dielectric_response": {"method": "Perturbation theory in r²SCAN+rVV10 by our DFT code, on a shifted 2×2×2 mesh, with the ions' part from the harmonic modes at Γ. One soft mode can dominate that part in a cell.", "known_error": "These weren't themselves checked against measurements. In 356 oxide cells both constants were a median 2% above those of a method in VASP, whose static constant erred by about 25% against measured oxides. That one was 1.6 to 1.8 times too high for five of nine films with much La or Zr, and only 0.4 to 0.6 of the four highest measured constants, those of Nb₂O₅, SrTa₂O₆, LaLuO₃ and a bismuth borate.", "electronic_dielectric_constant": 3.27, "static_dielectric_constant": 10.2, "mean_born_charges_e": {"Al": 2.93, "Nb": 4.95, "O": -1.96}}, "run_times": ["r²SCAN+rVV10 relaxation, perturbation theory with a field and Allen–Feldman sums in our DFT code (101 atoms): 326 s on 16 vCPUs (AMD EPYC)."]}